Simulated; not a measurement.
{"defect": "Hf in place of In", "place": "1.2 Å into the amorphous In₂O₃ from interface 1, amorphous In₂O₃ under amorphous HfO₂", "stack": "amorphous HfO₂ on amorphous In₂O₃", "series": ["Hf on the In site of amorphous In₂O₃ in a stack of amorphous HfO₂ on amorphous In₂O₃, by its depth at interface 1, amorphous In₂O₃ under amorphous HfO₂"], "model": "The clean cell has 250 atoms and is 11.0 × 11.0 Å in the plane. It repeats 14 Å of amorphous In₂O₃ and 12 Å of amorphous HfO₂, with no vacuum. The periodic stack has 14 Å of amorphous In₂O₃ and 12 Å of amorphous HfO₂, with two abrupt interfaces and no hydrogen. Both glasses were melted and quenched together, with walls to keep their cations from mixing, on the learned potential NEP89, and then annealed on the learned potential PET-MAD, while a restraint kept the layers from polarising along the normal. This one was chosen from 8 that r²SCAN relaxed, by their energies, gaps, built-in fields and odd coordinations. r²SCAN aged it by keeping whichever of 420 local disturbances lowered it without ordering the glass further, and relaxed its atoms and its period at a fixed area. It is one model of many possible local structures.", "method": "Plane-wave PAW DFT in our DFT code, with waves that fade out about a cutoff of 510 eV and end at 561, the one k-point (¼, ¼, ¼) and 0.01 eV of Gaussian smearing. The meta-GGA r²SCAN and the screened hybrid HSE06 each relaxed all the atoms, at a fixed lattice. The learned potential PET-MAD, which knows no charge, relaxed 46 starts near this site and proposed 14 forms. Rough neutral single points, and then the relaxed states' orbitals, suggested which charges could be stable with the Fermi level between about -0.3 and 3.6 eV on HSE06's scale below. No charge past ±4 was tried, nor past ±2 in a cell that differs from the clean one only by an O atom or an added H. r²SCAN relaxed the likeliest forms, and some that were built by rule, with the charge +1 or 0. In each charge that it held, it also relaxed any new form among the lowest two that another learned potential found from those forms and 32 or more distortions. That search had two rounds, whose starts and forms are counted together, repeats included. The second had more and other distortions, and handed up to twice as many forms to r²SCAN. HSE06 relaxed the lowest of them and further starts, with the charge +1 or 0. Each charge's lowest state was then solved again, in every functional, with a free spin and a search for lower electronic states. A charge counts only if it stays at the defect. Its periodic images are removed by this study's own solution of Komsa and Pasquarello's model, with a Gaussian charge and a fitted dipole between layers of calculated permittivity, lined up at the far atoms. As a check, HSE06 relaxed each state again in a cell of twice the area, without that search. A layer's band edges are calculated apart, in the same functional on a k-mesh, and lined up by the potential at its inner atoms. They are the bulk material's, and lack a thin layer's confinement, though a monolayer's are those of the lone sheet. A crystal's have r²SCAN's shift from spin–orbit coupling, which nothing else has, and a glass's lie in the tails of its bands. No energy has vibrations or temperature.", "known_errors": "Against 10 measured levels of dangling bonds at Si and SiC under SiO₂, HSE06 was 0.58 eV off on average (28% of the gap). That failed our check, as it did no better between like cases than predicting no change. On Si its +1/0 levels were on average 0.31 eV too low (28%), and its 0/−1 levels 0.13 eV too high (12%). On SiC those of a C adatom over a second-layer C, which may not be the measured centre, were 2.01 eV too high (62%). Against 46 measured levels of main-group defects in bulk crystals, placed in the middle of such stacks' channels, HSE06 gave a value for 43, and was 0.13 eV off on average (7% of the gap). That missed our marks, but beat predicting no change between like cases. Against 24 measured levels of transition metals placed likewise, HSE06 was 0.18 eV off on average (13% of the gap). That passed our check. Against 9 measured levels in insulators, which are less surely assigned, HSE06 gave a value for 7, and was 0.54 eV off on average (8% of the insulator's calculated gap), mostly too low. That missed our marks, but beat predicting no change between like cases. Against 36 measured valence offsets at insulators, HSE06 was 0.73 eV off on average (36% of their size), mostly too low. That missed our marks, but beat predicting no change between like cases. HSE06's isotropic hyperfine couplings were a median of 22% from 9 measured ones. That missed our marks, but beat predicting no change between like cases. A 4×4 k-mesh moved r²SCAN's formation energies of seven defects by up to 0.03 eV (about 1%) in a stack on Si that is 12 Å wide, and a Si vacancy's by 0.18 eV (about 5%) in one of 11 Å. The search for forms had one round unless the method says two, and it can miss a lower one, above all in a glass. After one round, a harder search put some charge over 0.1 eV lower in r²SCAN in 18 of 70 random defects, by 0.55 eV on average (19% of those formation energies) and up to 1.3. After two, a third round did so in 8 of 50 others, by 0.47 eV on average (23% of those formation energies) and up to 1.0. A state with fewer than two unpaired electrons had our DFT code's light search for lower electronic states, and its standard one lowered none of 180 such states. In 139 defects, VASP's r²SCAN levels on the same structures differed by 0.02 eV on average (0.8% of the first layer's HSE06 gap).", "notes": ["None of the other charges that were tried gave HSE06 a deep level in that range. This cell can't show a shallow level."], "conventions": "Edges, levels and orbitals count from each functional's own valence edge of amorphous In₂O₃, where that layer comes nearest to the defect. A formation energy has the Fermi level there, and exchanges atoms with hcp Hf and tetragonal In. A solid element has its r²SCAN structure, a dense k-mesh, and no spin unless it's Cr, Mn, Fe, Co or Ni. A hybrid's energy for a metal is a doubtful zero, as the program often warned there of an unstable state, and its search lowered Co and Ni by 0.1 to 0.3 eV an atom. Atoms keep their numbers in the clean stack. The near atoms' places count from the defect's centre, with z across the layers. Each is at its periodic image nearest that, so a bond may cross the cell's edge. An IAO charge is an atom's charge in our DFT code's intrinsic atomic orbitals.", "the_site_in_the_clean_stack_in_HSE06": {"atoms": [{"atom": "In13", "bonds_angstrom": ["O 2.057", "O 2.066", "O 2.099", "O 2.141", "O 2.266"], "iao_charge": 1.19}]}, "band_edges_eV": {"HSE06": {"amorphous In₂O₃": {"valence": 0.0, "conduction": 2.04}, "amorphous HfO₂": {"valence": -0.28, "conduction": 5.28}}, "HISS": {"amorphous In₂O₃": {"valence": 0.0, "conduction": 2.96}, "amorphous HfO₂": {"valence": -0.3, "conduction": 6.05}}, "TASK": {"amorphous In₂O₃": {"valence": 0.0, "conduction": 2.02}, "amorphous HfO₂": {"valence": -0.28, "conduction": 5.04}}, "r²SCAN": {"amorphous In₂O₃": {"valence": 0.0, "conduction": 1.12}, "amorphous HfO₂": {"valence": -0.27, "conduction": 4.17}}}, "lowest held charges as the Fermi level rises through the gap of amorphous In₂O₃": {"HSE06": ["+1"], "HISS": ["+1"], "TASK": ["+1"], "r²SCAN": ["+1"]}, "charge_states": [{"charge": "+1", "formation_energy_eV": {"HSE06": -7.88, "HISS": -8.74, "r²SCAN": -6.85}, "in_HSE06": {"net_spin_moment_mu_B": 0, "atoms": [{"atom": "Hf251", "bonds_angstrom": {"O60": 2.041, "O84": 2.076, "O185": 2.081, "O90": 2.081, "O56": 2.117, "O115": 2.284}, "iao_charge": 1.59}, {"atom": "In2", "bonds_angstrom": {"O54": 2.091, "O67": 2.115, "O223": 2.143, "O73": 2.239, "O216": 2.317, "O122": 2.379}, "iao_charge": 1.26, "iao_charge_in_the_clean_stack": 1.25}, {"atom": "O79", "bonds_angstrom": {"In8": 2.083, "In48": 2.126, "In4": 2.154}, "bond_angles_degrees": [95.8, 103.0, 135.9], "iao_charge": -0.82, "iao_charge_in_the_clean_stack": -0.79}, {"atom": "In8", "bonds_angstrom": {"O57": 2.064, "O79": 2.083, "O96": 2.156, "O112": 2.173, "O64": 2.188}, "iao_charge": 1.23, "iao_charge_in_the_clean_stack": 1.21}, {"atom": "O115", "bonds_angstrom": {"In18": 2.237, "In7": 2.243, "In1": 2.26, "Hf251": 2.284}, "bond_angles_degrees": [93.4, 96.4, 97.5, 101.8, 108.1, 147.4], "iao_charge": -0.82, "iao_charge_in_the_clean_stack": -0.81}, {"atom": "O239", "bonds_angstrom": {"In11": 2.055, "In44": 2.143, "In5": 2.163}, "bond_angles_degrees": [96.1, 118.8, 118.9], "iao_charge": -0.84, "iao_charge_in_the_clean_stack": -0.82}, {"atom": "In24", "bonds_angstrom": {"O107": 2.065, "O202": 2.112, "O84": 2.115, "O68": 2.159, "O174": 2.385}, "iao_charge": 1.21, "iao_charge_in_the_clean_stack": 1.22}, {"atom": "O61", "bonds_angstrom": {"In5": 2.109, "In7": 2.169, "In12": 2.245}, "bond_angles_degrees": [100.8, 119.9, 139.1], "iao_charge": -0.83, "iao_charge_in_the_clean_stack": -0.83}], "new_bonds_angstrom": {"In2–O216": 2.32, "In8–O64": 2.19, "In48–O122": 2.34, "O56–Hf251": 2.12, "O60–Hf251": 2.04, "O84–Hf251": 2.08, "O90–Hf251": 2.08, "O115–Hf251": 2.28, "O185–Hf251": 2.08}, "broken_bonds_angstrom": {"In2–O79": 3.08, "In8–O115": 3.63, "In8–O239": 3.24, "In24–O61": 2.8, "In46–O225": 3.28, "O129–Hf147": 2.97}, "largest_move_of_a_host_atom_angstrom": {"within 5 Å": 0.89, "beyond": 0.83}, "included_correction_for_periodic_images_eV": 0.01, "near_atoms_angstrom": {"Hf251": [0.0, 0.0, 0.0], "O60": [-1.23, 1.27, 1.01], "O84": [-1.58, -1.08, -0.81], "O185": [0.66, -1.96, 0.19], "O90": [1.52, 1.39, -0.27], "O56": [0.88, 0.31, 1.9], "O115": [-0.76, 1.18, -1.8], "Hf146": [0.61, 2.43, 1.71], "In18": [-2.19, 2.39, -0.57], "O174": [-1.76, -2.0, 1.93], "In47": [-0.75, -2.96, -1.24], "O217": [1.87, -1.11, -2.5], "In31": [2.68, -0.68, 1.84], "In1": [0.92, 2.69, -1.85], "O91": [-0.26, 3.44, -0.01], "In24": [-3.29, -0.95, 0.43], "In7": [-1.94, -0.37, -2.9], "O202": [-3.66, 0.91, -0.49], "O68": [-3.58, 0.22, 2.23], "O61": [-3.86, -1.18, -2.3], "O112": [-2.55, 4.06, -1.77], "O57": [0.13, 4.47, -2.5], "O107": [-4.69, -2.45, 0.21], "In5": [-4.96, 0.6, -2.02], "O239": [-4.0, 2.14, -3.2], "In4": [0.79, 1.52, -5.39], "In8": [-1.54, 4.19, -3.68], "In12": [-4.79, -3.16, -1.8], "O79": [-0.69, 3.09, -5.23], "In44": [-4.45, 4.19, -2.78], "O64": [-0.7, -4.99, -4.55], "In11": [-4.51, 1.37, -5.03], "O96": [-3.37, 5.09, -4.37], "In48": [0.27, 4.74, -6.17], "O223": [-3.88, 2.41, -6.73], "O122": [-0.12, 3.4, -8.04], "In2": [-2.45, 3.69, -7.68], "O67": [-1.35, 5.45, -7.28], "O54": [-2.33, 1.96, -8.85], "O73": [-4.24, 5.04, -7.58], "O216": [-2.36, 4.61, -9.8]}}, "change of HSE06's formation energy in a cell of twice the area, eV": 0.13, "higher_forms_without_the_electronic_search": {"HSE06": [{"eV_higher": 0.21, "net_spin_moment_mu_B": 0, "new_bonds_angstrom": {"In2–O216": 2.33, "In8–O64": 2.33, "In17–O57": 2.39, "In38–O225": 2.35, "O56–Hf251": 2.1, "O60–Hf251": 2.03, "O84–Hf251": 2.03, "O90–Hf251": 2.12, "O174–Hf251": 2.25, "O185–Hf251": 2.04}, "broken_bonds_angstrom": {"In2–O79": 3.06, "In8–O239": 3.08, "In46–O225": 3.4}}], "r²SCAN": [{"eV_higher": 0.11, "net_spin_moment_mu_B": 0, "new_bonds_angstrom": {"In2–O216": 2.36, "In8–O64": 2.37, "In17–O57": 2.41, "In38–O225": 2.34, "O56–Hf251": 2.1, "O60–Hf251": 2.03, "O84–Hf251": 2.02, "O90–Hf251": 2.11, "O174–Hf251": 2.28, "O185–Hf251": 2.04}, "broken_bonds_angstrom": {"In2–O79": 2.96, "In8–O239": 3.05, "In46–O225": 3.38}}, {"eV_higher": 0.29, "net_spin_moment_mu_B": 0, "new_bonds_angstrom": {"In34–O64": 2.43, "O56–Hf251": 2.06, "O60–Hf251": 2.21, "O84–Hf251": 2.05, "O90–Hf251": 2.14, "O185–Hf251": 2.03, "O217–Hf251": 2.23}, "broken_bonds_angstrom": {"In34–O86": 2.72, "In34–O217": 3.3, "O56–Hf131": 2.87}}]}}], "to_add_to_HSE06's_formation_energies_eV": {"with In from amorphous In₂O₃ that is in equilibrium with the element O": -3.71, "with Hf from amorphous HfO₂ that is in equilibrium with the element O": 10.39}, "charges_tried_and_not_held": {"HSE06": {"0": "an electron lay in the stack's own empty states, wholly or in part"}, "r²SCAN": {"0": "an electron lay in the stack's own empty states, wholly or in part"}}, "agreement_of_the_functionals": {"formation_energies_of_one_sign": "1 of 1"}, "run_times": ["r²SCAN relaxation in our DFT code, 10 runs (250 atoms): 114 to 700 s each on 16 vCPUs (AMD EPYC, Intel Xeon).", "search of the defect's forms with the learned potential PET-MAD, 2 runs (250 atoms): 197 to 232 s each on 16 vCPUs (Intel Xeon).", "r²SCAN single point with a search for lower states in our DFT code, 2 runs (250 atoms): 163 to 257 s each on 32 vCPUs (AMD EPYC, Intel Xeon).", "r²SCAN rough single points on the proposed forms in our DFT code, 2 runs (250 atoms): 181 to 210 s each on 16 vCPUs (Intel Xeon).", "relaxations with a learned potential, and not DFT, 2 runs (250 atoms): 9 to 12 s each on one shared H100.", "HSE06 relaxation in our DFT code (250 atoms): 29 s on one H200.", "HSE06 single point with a search for lower states in our DFT code (250 atoms): 55 s on one H200.", "HSE06 relaxation in our DFT code, 4 runs (250 to 500 atoms): 22 to 81 s each on one H100.", "HSE06 single point with a search for lower states in our DFT code (250 atoms): 59 s on one H100.", "HISS single point with a search for lower states in our DFT code (250 atoms): 78 s on one H100.", "HISS single point with a search for lower states in our DFT code (250 atoms): 83 s on one H200.", "TASK single point with a search for lower states in our DFT code (250 atoms): 19 s on one H100.", "TASK single point with a search for lower states in our DFT code (250 atoms): 154 s on 32 vCPUs (AMD EPYC).", "r²SCAN relaxation in our DFT code (250 atoms): 16 s on one H100.", "HSE06 relaxation in our DFT code (500 atoms): 877 s on 60 vCPUs (Intel Xeon)."]}